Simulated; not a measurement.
{"film": "CoSi2", "face": "CoSi₂(110)", "precursor": "Co(acac)2", "co_reactants": ["SiH4", "H2"], "abbreviations": {"Hacac": "acetylacetone (enol), C5H8O2", "acac": "acetylacetonate, C5H7O2"}, "about": "A calculated cycle of thermal atomic layer deposition (ALD), in growth on one face of the film itself, so it says nothing of nucleation on another material. Its values are calculated, and use a measurement only where they say so. The precursor and the process may never have been tried, and volatility wasn't calculated. * marks an adsorbed species, (g) a gas and (s) a solid. Formulas show which atoms are joined, and no multiple bonds.", "caveat": "In rev-vdW-DF2's tests of this slab with Cl, CO and an adatom, a finer k-mesh than the energies' moved an energy of adsorption by up to 0.03 eV (1.8%), a wider cell (where the site was the same) by 0.02 eV (1.3%), and more held layers by 0.03 eV (1.8%), where the percentages are of those energies' mean size.", "series": ["Thermal ALD on CoSi₂(110) with SiH4 and then H2, in which the metal's precursor changes", "Thermal ALD on CoSi₂(110) from Co(acac)2, in which the co-reactant changes", "Thermal ALD from Co(acac)2 and SiH4 and then H2, in which the film or its face changes"], "conditions": "Co(acac)2 at 10 Pa for 2 s, then SiH4 at 100 Pa for 10 s, then H2 at 100 Pa for 10 s, each followed by 5 s in vacuum.", "method": {"slab": "The slab was cut from the crystal at rev-vdW-DF2's lattice (a = 5.349 Å), and is 7.6 Å thick, with its lowest 60% of atoms held and Co and Si outermost. In rev-vdW-DF2 its surface energy is 16% above that of the lowest face that was tried, (111), at chemical potentials midway between those of the film's equilibria with its two neighbouring solids.", "dft": "Plane-wave PAW DFT in our DFT code. Each adsorbed fragment and each step was calculated alone on a slab about 11 to 14 Å wide. Learned potentials proposed poses and paths, and rev-vdW-DF2 gave the structures and the adsorbates' harmonic vibrations. r²SCAN+rVV10, optB88-vdW and RPBE are single points on those. optB88-vdW is close kin to rev-vdW-DF2, so their agreement shows little. RPBE has no dispersion, and can leave a molecule unbound on those structures, which acts as a false barrier to its landing, so its kinetics means little for bulky precursors.", "network": "The steps were listed by rule: the loss of each ligand, the scissions of small fragments, chosen transfers of H and of ligands, and the ways to volatile products. A step outside that list may be faster. A metal complex or silane that any of our cycles doses is taken only in the pose in which it lands, even where a step makes it on the face. Some have a form that is lower by 0.2 to about 2 eV, so such a step can be far too slow. A larger ligand breaks down only by the one or two routes that a rough search with the learned potential PET-MAD found easiest, and takes H in one order. That choice matters: for one Ru precursor, adding other cycles' carbon fragments cut the growth 7 to 600 times, and the precursor's own deposition thousands of times.", "rates": "Harmonic transition-state theory, on the adsorbates' own modes less a saddle's lowest, with those under 50 cm⁻¹ raised to that, and ideal gases with their full entropy. There's no tunnelling, and equivalent paths count once. Diffusion and a molecule's landing in its adsorbed state are assumed to have no barrier. An atom joins or leaves a solid, with no barrier, as a bare adatom. On a flat face a lone one usually lies well above the solid, so the last ligand may leave more easily at a real step or island. A metal atom can also do so with one of the face's O, as at a kink, and in a further run with one halogen. Either can give etching, which may or may not be real. Where DFT's layers of a compound film's own elements, or of Al or Zn, gather into islands, atoms also pass straight between those and the solids, which can speed etching as well as growth, though a step's values are a lone adatom's. Other atoms first have to leave theirs.", "simulation": "Our own mean-field rate equations, with 15 sites a nm² and nothing fitted to measurements, ran from the clean face for up to 100 cycles. Residues can go on building up for thousands, so even a growth that isn't marked as still changing may later fall, or stop. By-products never return, one with a metal, Si or B but no C or H leaves no faster than its vapour pressure in that functional allows (where it isn't also a reactant, and the calculated solids and 100 Pa of O2 can make it up; RPBE's is often many powers of ten above the others', and can give false etching), and the face keeps its structure. In a cycle, residues stay on top and block the face, and a solid that their chemical potentials favour is only noted. The precursor was also run by itself, on the steps that all its cycles on this face share, and once more with its metal's carbides, nitrides, oxides and phosphides free to grow and one atomic layer of the film within reach. Any carbon of its own can also become graphite, with no barrier, in a third such run, and in no other. In those three its own O, and its N except on a nitride, are crowded as its other fragments are. No other solid has a surface of its own, so the model can miss the growth of an oxide that ends a real window. The cycles ended sooner only where they repeated exactly, or were very slow to integrate. Any others are marked as still changing if their deposit varied by over 5% plus 0.005 atoms a nm² in the last 30, unless they swing. A swing's mean can depend on the time steps. The metal and each calculated compound of the film's two elements can grow, with no barrier to nucleation or to mixing, though a bare metal atom reaches a compound only through its pure solid, and one atomic layer of the earlier film can react in each cycle, or in the whole of a reactant's run by itself. Many windows rest on that depth. Si or B that nothing takes up stays adsorbed, so its dose limits itself by assumption. Bare foreign adatoms that are under 1e-20 a site name no solid, unless the face also holds islands of them, or bare carbon chains.", "crowding": "A fragment's binding weakens as in DFT's layers of it, or of one with the same two or more atoms other than H, and steeply beyond the densest, which a small cell can make too sharp for a large ligand. Any other, and NH3, is raised by the layer's spreading pressure times its van der Waals footprint, and if it's volatile by at most its binding. Any attraction in DFT's layers is left out, unless single atoms gather into islands. A gas with a calculated vapour pressure counts as volatile above 1e-4 Pa, a sharp switch that can itself start or stop the growth. Only this cycle's own layers lend their curves, so another cycle on this face may crowd the same fragment differently. A molecule that may lie on top of the layer takes almost no room, so one that evaporates slowly can pile up past a layer. A metal complex's saddle is raised as its reactants are, and any other by the mean of its two sides. There are no hydrogen bonds between unlike species, so NH3 and H2O are hindered too much. In 5678 of our rev-vdW-DF2 calculations of a fragment or a saddle in a layer of another, made after this rule was chosen, the mean rise was 0.52 eV, and 0.80 eV by this rule, whose mean error was 0.50 eV (77% of the rises' mean size). 40% of those layers were of O, CO, Cl or F, and 75% on pure metals. A full layer can jam, since a step's products need their whole size in it, which can give a false lack of growth. Growth can be very sensitive to those sizes: making one residue 7% smaller cut one cycle's a hundredfold, and giving fragments that differ only in H their own sizes, in place of one, moved some onsets by over 200 K, in several functionals alike. The model also assumes that H crowds only H, that bare metal atoms crowd only each other, that a co-reactant's own O, N, halogen, Si, B, Al or Zn species crowd only each other (but for O beside a halide or oxide precursor), and that all the rest crowd each other. In DFT's layers those groups do crowd each other. The assumption stands in for a real layer's defects and for reactions on top of it, so the groups' amounts can add up to more than a real face holds. One further run has a single group. Where a layer was calculated in two cells, and its lone fragment binds more strongly in the wider one than in the narrower, that gain is left out, as is any smaller repulsion."}, "checks_against_measurements": ["This model missed our pass mark against published processes (70% of each outcome right, and temperatures within 50 K, better than guessing their median and 75% in order). So did an earlier version, whose cases guided its changes. It ran at its own doses, on flat faces, and is fitted to no case, but wasn't built blind to any. Growth counted, self-limited or not, at any temperature that the paper tried, unless one foreign solid stayed favoured. The figures are rev-vdW-DF2's. Its new cases are too few for a pass. Of 6 processes that grew the metal, it grew it in 3, but all of those are just old cases with one more dose. In 6 that grew an oxide or a nitride, it grew no metal, but nothing else either. For 7 precursors, its temperatures of decomposition were a mean 219 K from the published ones (42% of the absolute temperature; +162 K with its sign), or 120 K (23%; +40 K) if their carbon can become graphite, against 85 K for guessing their median. Many of the published ones are only upper bounds, and one is disputed. On the old cases, which are no test of the changes, it grew the metal in 19 of the 24 that did (RPBE in 4, and rev-vdW-DF2 in 2 if every adsorbate crowds every other), and wrongly in 3 of the 11 that didn't. It was off by 78 K (16%; +58 K) in 18 lowest reported temperatures of growth, against 47 K for guessing, and by 267 K (50%; +255 K) in 8 of decomposition, or 126 K (24%; +37 K) with graphite, against 86 K. Temperatures outside 50 to 650 °C count as those ends, and without graphite 9 of the 15 precursors didn't decompose below 650 °C. Most of the processes that grew the metal burn the ligands of Ru, Rh or Ir, and none confirms the model's growth from a chloride, or of a silicide or an aluminide.", "The model also missed our pass mark on published processes for Co, Cu, Ni, Pt, W and four nitrides, with no silicide or aluminide among them. They were listed beforehand, but the model was then changed after runs on closely related cycles, and a few weren't calculated. In rev-vdW-DF2 it grew the metal in 13 of 15 that did (7 if every adsorbate crowds every other, and 4 in RPBE), though two of those were only a Cu precursor's own decomposition. The count stayed at 13 until more of nitrogen's steps were added, which made it 14, but that came after these results had been seen, so the gain is no test. It grew the metal in just 2 of 12 more that had been set aside as poorer tests. It grew a conducting nitride in 2 of 10 that did, and only from 450 °C. Of 28 that gave an oxide, another nitride or nothing, it wrongly grew the conductor in 11 (4 with that crowding), and nothing in 14. With O₂ or O₃ as the only co-reactant, all 12 processes of Co, Cu, Ni and W really gave oxides, but it gave the metal in 7. It was off by a mean 122 K (23% of the absolute temperature; +89 K with its sign) in 11 lowest reported temperatures of growth, most of all on the nitrides, against 79 K for guessing their median. In 11 temperatures of decomposition, many only bounds and none on Cu or Ni, it was off by 264 K (51%; +264 K), or 135 K (26%; +84 K) with graphite, against 66 K. Those figures count as 650 °C the 2 that didn't grow below that, and the 7 that didn't decompose (1 with graphite).", "Against the tabulated enthalpies of 26 whole reactions of 12 precursors (halides, carbonyls and RuO₄), for each molecule of precursor, the mean absolute error was 1.57 eV (47% of the mean size) in rev-vdW-DF2, 1.59 (47%) in r²SCAN+rVV10, 1.94 (57%) in optB88-vdW and 1.76 (52%) in RPBE. Every one was too far uphill in every method, so the methods' spread doesn't show this error. VASP repeated three of them in all but RPBE, and was a further 0.05 to 0.36 eV uphill (2% to 13% of the error). In rev-vdW-DF2, 93 differences between them of over 0.3 eV (5.1 on average) were 15% off, and 95% had the right sign. So rev-vdW-DF2 missed our pass mark (0.5 eV and 15%). For 3 that burn two precursors' ligands, the mean absolute error was 5.53 eV (8.9% of the mean size) in rev-vdW-DF2, 4.46 (7.1%) in r²SCAN+rVV10, 5.67 (9.1%) in optB88-vdW and 4.88 (7.8%) in RPBE. So rev-vdW-DF2 missed our pass mark (the same).", "Against 15 barriers of small molecules on Ru, Rh, Ir and NiAl, derived from measurements (three are those of functionals that match molecular beams, one of them RPBE), the mean absolute error was 0.41 eV (46% of the mean size) in rev-vdW-DF2, 0.50 (55%) in r²SCAN+rVV10, 0.35 (39%) in optB88-vdW and 0.16 (18%) in RPBE. On average rev-vdW-DF2 put the 7 from the gas 0.56 eV (77%) too low, the 5 splittings on the surface 0.29 eV (31%) too low and the 3 recombinations 0.28 eV (22%) too high. In rev-vdW-DF2, 29 differences between them of over 0.2 eV (0.87 on average) were 58% off, and 86% had the right sign. So rev-vdW-DF2 missed our pass mark (0.2 eV and 25%, with differences under 50% off and 85% right in sign). RPBE met it. Trends between faces are barely tested. No measured case had a halogen, a precursor or a large ligand, or was on Mo or a silicide.", "Against 9 binding energies of H, O and small molecules on Ru, Rh and Ir, derived from measurements, the mean absolute error was 0.33 eV (29% of the mean size) in rev-vdW-DF2, 0.49 (43%) in r²SCAN+rVV10, 0.33 (29%) in optB88-vdW and 0.29 (25%) in RPBE. In rev-vdW-DF2, all of them were too strong. RPBE's error is mostly that of NH₃ and two alkanes, which it binds too weakly or not at all. In rev-vdW-DF2, 7 differences between them of over 0.2 eV (0.61 on average) were 25% off, and 100% had the right sign. So rev-vdW-DF2 missed our pass mark (0.2 eV and 25%, with differences under 50% off and 85% right in sign). Trends between faces are barely tested. No measured case had a halogen, a precursor or a large ligand, or was on Mo or a compound."], "this_network": {"fragments": 80, "steps": {"with a saddle": 105, "with an estimated top": 2, "dropped, since a fragment of theirs falls apart by itself": 1}, "layers": 15}, "how_steps_are_given": "Each functional's list is the reaction energy and the barrier (electronic, in eV), and log10 of the rate constant per second at 200, 300 and 400 °C. All are for the bare face, and count from reactants that lie apart, so crowding changes them. A rate is the constant times each reactant's coverage, and a landing's is for one site at its dose's pressure. The bonds and the prefactor are rev-vdW-DF2's, and the prefactor goes with the electronic barrier at 300 °C. The lists of fastest steps rank only scissions, chosen transfers and desorption, and not additions or most other reverse steps, which may be faster.", "cycle": {"simulation": "rev-vdW-DF2's at 575 °C", "outcome": "self-limited growth, with solid SiO2 favoured", "its last cycle's balance for each Co atom, to two figures, without traces but with side reactions, which an endless supply of gas can make huge": "Co(acac)2(g) + 2 SiH4(g) → CoSi2(s) + 0.048 CH2CCCCH2(g) + 0.2 CH3CCH(g) + 0.082 C2H4(g) + 3 C2H2(g) + 2.9 CO(g) + 6.2 H2(g) + 1.1 H2O(g)", "route": "One closed route along that cycle's net flows, for one unit of CoSi2. Others run beside it, so its net reaction needn't be the balance. On balance this route takes up no H2.", "net": {"reaction": "Co(acac)2(g) + 2 SiH4(g) → CoSi2(s) + 3 C2H2(g) + 4 CO(g) + 8 H2(g)", "electronic energy, and free energy at 200, 300 and 400 °C with each gas at 1 bar, in eV": {"rev-vdW-DF2": [11.34, 1.87, 0.21, -1.47], "r²SCAN+rVV10": [13.01, 3.54, 1.88, 0.21], "optB88-vdW": [11.39, 1.92, 0.26, -1.42], "RPBE": [10.17, 0.7, -0.96, -2.63]}, "agreement": "The functionals disagree on the sign at 300 °C, where they differ by up to 2.84 eV, or 343% of its mean size.", "by_other_methods": {"about": "Enthalpy at 298 K, partly from measurement. The gases and the solid's free atoms are in each method, in Gaussians, with rev-vdW-DF2's vibrations. The atoms condense by their elements' measured enthalpies of sublimation (CRC Handbook, 2000), and a compound forms from its elements in rev-vdW-DF2. It has no spin–orbit coupling, whose lowering of a heavy atom would put deposition further downhill. No rate or simulation uses it. Against the tabulated enthalpies of 12 reductions of gaseous halides and oxides by H₂, the mean absolute error was 0.46 eV (20% of the mean size) in ωB97M-V, 0.55 (23%) in ωB97M(2) and 0.35 (15%) in CCSD(T). So ωB97M-V missed our pass mark (0.5 eV and 15%). On the 26 reactions by which the slabs' methods were checked, the mean absolute error was 0.72 eV (21% of the mean size) in ωB97M-V, 0.85 (25%) in ωB97M(2) and 0.32 (9.4%) in CCSD(T). On the 3 that burn ligands, the mean absolute error was 1.68 eV (2.7% of the mean size) in ωB97M-V, 1.68 (2.7%) in ωB97M(2) and 0.32 (2.1%) in CCSD(T) (on the 1 that gave a value). No scored case had Rh or Ir. The double hybrid ωB97M(2) can break down on Ni and Co complexes: it gives 4.0 eV for Ni(CO)4 → Ni + 4 CO, over twice CCSD(T)'s 1.9. No scored case had Co.", "enthalpy_at_25_°C_eV": {"ωB97M-V": 9.13, "ωB97M(2)": 8.98}}}, "doses": [{"dose": "Co(acac)2", "sum": "Co(acac)2(g) → Co* + 2 CO(g) + 7 H2(g) + 4 C2* + 2 O*", "steps": [{"step": "Co(acac)2(g) → Co(acac)2*", "rev-vdW-DF2": [-3.08, 0.0, 3.7, 3.7, 3.6], "r²SCAN+rVV10": [-3.24, 0.0, 3.7, 3.7, 3.6], "optB88-vdW": [-3.13, 0.0, 3.7, 3.7, 3.6], "RPBE": [-0.18, 0.0, -2.6, -2.8, -2.9]}, {"step": "Co(acac)2* → Co(acac)* + acac*", "rev-vdW-DF2": [-1.63, 0.94, 3.5, 5.3, 6.5], "r²SCAN+rVV10": [-1.48, 0.51, 8.1, 9.1, 9.7], "optB88-vdW": [-1.41, 0.9, 4.0, 5.6, 6.8], "RPBE": [-1.59, 0.23, 11.1, 11.5, 11.8], "bonds_at_the_saddle": "Co–O 2.28 Å", "log10_prefactor": 13.6}, {"step": "Co(acac)* → Co(CH3C(O)CC(CH3)O)* + H*", "note": "Its top is the highest of several saddles.", "rev-vdW-DF2": [-0.03, 0.65, 6.7, 7.8, 8.6], "r²SCAN+rVV10": [-0.09, 0.73, 5.8, 7.1, 8.0], "optB88-vdW": [0.02, 0.7, 6.1, 7.4, 8.2], "RPBE": [-0.14, 0.53, 8.0, 8.9, 9.6], "bonds_at_the_saddle": "C–H 1.11 Å", "log10_prefactor": 13.5}, {"step": "Co(CH3C(O)CC(CH3)O)* → Co* + CH3C(O)CC(CH3)O*", "rev-vdW-DF2": [-0.48, 0.37, 8.7, 9.4, 9.9], "r²SCAN+rVV10": [-0.53, 0.36, 8.7, 9.4, 9.9], "optB88-vdW": [-0.57, 0.3, 9.3, 9.9, 10.3], "RPBE": [-0.43, 0.15, 10.9, 11.2, 11.5], "bonds_at_the_saddle": "Co–C 2.70 Å", "log10_prefactor": 12.6}, {"step": "acac* → CH3C(O)CC(CH3)O* + H*", "rev-vdW-DF2": [0.21, 0.66, 8.1, 9.1, 9.8], "r²SCAN+rVV10": [0.15, 0.7, 7.6, 8.6, 9.4], "optB88-vdW": [0.2, 0.67, 7.9, 8.9, 9.7], "RPBE": [0.23, 0.73, 7.3, 8.4, 9.2], "bonds_at_the_saddle": "C–H 1.88 Å", "log10_prefactor": 14.8}, {"step": "CH3C(O)CC(CH3)O* → CH3CCC(CH3)O* + O*", "times": "2", "rev-vdW-DF2": [-0.99, 0.58, 7.4, 8.4, 9.2], "r²SCAN+rVV10": [-1.04, 0.54, 7.8, 8.8, 9.5], "optB88-vdW": [-1.01, 0.68, 6.2, 7.5, 8.4], "RPBE": [-1.11, 0.47, 8.6, 9.4, 10.0], "bonds_at_the_saddle": "C–O 1.72 Å", "log10_prefactor": 13.5}, {"step": "CH3CCC(CH3)O* → CH3CCCCH3* + O*", "times": "2", "rev-vdW-DF2": [-0.79, 0.74, 4.8, 6.1, 7.0], "r²SCAN+rVV10": [-0.84, 0.65, 5.8, 6.9, 7.6], "optB88-vdW": [-0.82, 0.85, 3.7, 5.2, 6.2], "RPBE": [-0.79, 1.11, 0.9, 2.8, 4.2], "bonds_at_the_saddle": "C–O 1.54 Å", "log10_prefactor": 12.6}, {"step": "CH3CCCCH3* → CH3CCCCH2* + H*", "times": "2", "rev-vdW-DF2": [0.08, 0.54, 7.4, 8.2, 8.7], "r²SCAN+rVV10": [-0.12, 0.38, 9.2, 9.6, 10.0], "optB88-vdW": [0.07, 0.65, 6.2, 7.2, 7.9], "RPBE": [0.29, 0.95, 3.1, 4.6, 5.7], "bonds_at_the_saddle": "C–H 1.56 Å", "log10_prefactor": 12.9}, {"step": "CH3CCCCH2* → CH2CCCCH2* + H*", "times": "2", "rev-vdW-DF2": [0.37, 0.73, 6.2, 7.3, 8.0], "r²SCAN+rVV10": [0.3, 0.74, 6.0, 7.2, 8.0], "optB88-vdW": [0.51, 0.88, 4.5, 5.9, 6.9], "RPBE": [0.69, 1.02, 3.0, 4.7, 5.9], "bonds_at_the_saddle": "C–H 1.72 Å", "log10_prefactor": 13.6}, {"step": "CH2CCCCH2* → CH2CCCCH* + H*", "times": "2", "rev-vdW-DF2": [0.18, 0.6, 7.4, 8.4, 9.0], "r²SCAN+rVV10": [0.01, 0.55, 8.0, 8.8, 9.4], "optB88-vdW": [0.26, 0.67, 6.7, 7.8, 8.6], "RPBE": [0.29, 0.75, 5.9, 7.1, 8.0], "bonds_at_the_saddle": "C–H 1.73 Å", "log10_prefactor": 13.7}, {"step": "CH2CCCCH* → CH2CCC* + CH*", "times": "2", "rev-vdW-DF2": [0.23, 1.3, 0.3, 2.6, 4.3], "r²SCAN+rVV10": [0.05, 1.39, -0.7, 1.8, 3.6], "optB88-vdW": [0.2, 1.17, 1.7, 3.8, 5.3], "RPBE": [0.09, 1.16, 1.7, 3.8, 5.3], "bonds_at_the_saddle": "C–C 2.39 Å", "log10_prefactor": 14.0}, {"step": "CH2CCC* → CH2C* + C2*", "times": "2", "rev-vdW-DF2": [0.79, 1.68, -3.9, -0.9, 1.3], "r²SCAN+rVV10": [0.79, 1.7, -4.2, -1.1, 1.1], "optB88-vdW": [0.6, 1.6, -3.0, -0.2, 1.9], "RPBE": [0.72, 1.64, -3.5, -0.6, 1.5], "bonds_at_the_saddle": "C–C 2.31 Å", "log10_prefactor": 13.9}, {"step": "CH2C* → CHC* + H*", "times": "2", "rev-vdW-DF2": [0.41, 1.16, 2.1, 4.0, 5.4], "r²SCAN+rVV10": [0.14, 0.96, 4.3, 5.8, 6.9], "optB88-vdW": [0.56, 1.36, 0.0, 2.3, 3.9], "RPBE": [0.53, 1.21, 1.6, 3.6, 5.1], "bonds_at_the_saddle": "C–H 1.55 Å", "log10_prefactor": 14.3}, {"step": "CHC* → C2* + H*", "times": "2", "rev-vdW-DF2": [0.43, 1.29, 0.8, 3.1, 4.6], "r²SCAN+rVV10": [0.31, 1.4, -0.4, 2.0, 3.7], "optB88-vdW": [0.41, 1.31, 0.6, 2.9, 4.5], "RPBE": [0.49, 1.3, 0.7, 2.9, 4.5], "bonds_at_the_saddle": "C–H 1.61 Å", "log10_prefactor": 14.4}, {"step": "CH* → C* + H*", "times": "2", "rev-vdW-DF2": [0.91, 1.78, -4.4, -1.2, 0.9], "r²SCAN+rVV10": [0.86, 1.88, -5.4, -2.1, 0.2], "optB88-vdW": [0.91, 1.8, -4.6, -1.4, 0.8], "RPBE": [0.96, 1.86, -5.2, -1.9, 0.4], "bonds_at_the_saddle": "C–H 1.75 Å", "log10_prefactor": 14.4}, {"step": "C* + O* → CO*", "times": "2", "rev-vdW-DF2": [0.12, 2.18, -9.8, -5.7, -2.9], "r²SCAN+rVV10": [0.36, 2.5, -13.1, -8.5, -5.3], "optB88-vdW": [0.15, 2.21, -10.1, -6.0, -3.1], "RPBE": [-0.16, 2.23, -10.2, -6.1, -3.2], "bonds_at_the_saddle": "C–O 1.78 Å", "log10_prefactor": 13.5}, {"step": "CO* → CO(g)", "times": "2", "rev-vdW-DF2": [1.72, 1.72, -1.8, 1.2, 3.3], "r²SCAN+rVV10": [1.85, 1.85, -3.2, 0.1, 2.4], "optB88-vdW": [1.71, 1.71, -1.7, 1.3, 3.4], "RPBE": [1.39, 1.39, 1.7, 4.1, 5.8], "log10_prefactor": 16.3}, {"step": "2 H* → H2*", "times": "7", "rev-vdW-DF2": [0.13, 0.34, 10.7, 11.4, 11.8], "r²SCAN+rVV10": [0.29, 0.49, 9.2, 10.1, 10.7], "optB88-vdW": [0.09, 0.34, 10.7, 11.4, 11.8], "RPBE": [0.07, 0.31, 11.1, 11.7, 12.1], "bonds_at_the_saddle": "H–H 1.38 Å", "log10_prefactor": 14.4}, {"step": "H2* → H2(g)", "times": "7", "rev-vdW-DF2": [0.39, 0.39, 11.3, 11.8, 12.2], "r²SCAN+rVV10": [0.52, 0.52, 9.9, 10.7, 11.2], "optB88-vdW": [0.36, 0.36, 11.6, 12.1, 12.4], "RPBE": [0.22, 0.22, 13.0, 13.1, 13.1], "log10_prefactor": 15.3}]}, {"dose": "SiH4", "sum": "Co* + 2 SiH4(g) + C2* + 2 O* → CoSi2(s) + 2 CO(g) + 4 H2(g)", "steps": [{"step": "SiH4(g) → SiH3* + H*", "times": "2", "note": "No minimum was found for SiH4*, whose pieces stand for it.", "rev-vdW-DF2": [-1.28, 0.0, 5.2, 5.1, 5.1], "r²SCAN+rVV10": [-1.64, 0.0, 5.2, 5.1, 5.1], "optB88-vdW": [-1.17, 0.0, 5.2, 5.1, 5.1], "RPBE": [-0.72, 0.0, 5.2, 5.1, 5.1]}, {"step": "C2* → 2 C*", "rev-vdW-DF2": [0.64, 1.59, -3.5, -0.6, 1.4], "r²SCAN+rVV10": [0.49, 1.84, -6.2, -2.8, -0.5], "optB88-vdW": [0.66, 1.55, -3.1, -0.3, 1.7], "RPBE": [0.55, 1.69, -4.5, -1.5, 0.7], "bonds_at_the_saddle": "C–C 2.17 Å", "log10_prefactor": 13.3}, {"step": "SiH3* → SiH2* + H*", "times": "2", "rev-vdW-DF2": [0.03, 0.17, 11.9, 12.2, 12.4], "r²SCAN+rVV10": [-0.13, 0.16, 12.1, 12.3, 12.5], "optB88-vdW": [0.15, 0.2, 11.6, 11.9, 12.2], "RPBE": [0.06, 0.19, 11.7, 12.0, 12.3], "bonds_at_the_saddle": "Si–H 2.33 Å", "log10_prefactor": 13.7}, {"step": "SiH2* → SiH* + H*", "times": "2", "rev-vdW-DF2": [-0.36, 0.02, 12.9, 12.9, 12.9], "r²SCAN+rVV10": [-0.53, 0.0, 13.0, 13.1, 13.1], "optB88-vdW": [-0.28, 0.09, 12.2, 12.3, 12.4], "RPBE": [-0.4, 0.0, 13.0, 13.1, 13.1], "bonds_at_the_saddle": "Si–H 2.02 Å", "log10_prefactor": 13.1}, {"step": "SiH* → Si* + H*", "times": "2", "rev-vdW-DF2": [0.36, 0.63, 7.0, 8.1, 8.9], "r²SCAN+rVV10": [0.41, 0.77, 5.5, 6.9, 7.9], "optB88-vdW": [0.27, 0.56, 7.8, 8.8, 9.5], "RPBE": [0.41, 0.68, 6.4, 7.7, 8.5], "bonds_at_the_saddle": "Si–H 2.20 Å", "log10_prefactor": 13.7}, {"step": "C* + O* → CO*", "times": "2", "values": "as above"}, {"step": "CO* → CO(g)", "times": "2", "values": "as above"}, {"step": "2 H* → H2*", "times": "4", "values": "as above"}, {"step": "H2* → H2(g)", "times": "4", "values": "as above"}, {"step": "Co* → Co(s)", "reaction_energy_eV": {"rev-vdW-DF2": 1.18, "r²SCAN+rVV10": 1.08, "optB88-vdW": 1.07, "RPBE": 1.26}}, {"step": "1/2 Co(s) + Si* → 1/2 CoSi2(s)", "times": "2", "reaction_energy_eV": {"rev-vdW-DF2": -0.68, "r²SCAN+rVV10": -0.55, "optB88-vdW": -0.61, "RPBE": -0.56}}]}, {"dose": "H2", "sum": "3 H2(g) + 3 C2* → 3 C2H2(g)", "steps": [{"step": "H2(g) → H2*", "times": "3", "rev-vdW-DF2": [-0.39, 0.0, 5.8, 5.7, 5.7], "r²SCAN+rVV10": [-0.52, 0.0, 5.8, 5.7, 5.7], "optB88-vdW": [-0.36, 0.0, 5.8, 5.7, 5.7], "RPBE": [-0.22, 0.0, 5.7, 5.5, 5.3]}, {"step": "H2* → 2 H*", "times": "3", "rev-vdW-DF2": [-0.13, 0.21, 12.0, 12.3, 12.5], "r²SCAN+rVV10": [-0.29, 0.2, 12.2, 12.5, 12.7], "optB88-vdW": [-0.09, 0.25, 11.7, 12.0, 12.3], "RPBE": [-0.07, 0.24, 11.8, 12.1, 12.3], "bonds_at_the_saddle": "H–H 1.38 Å", "log10_prefactor": 14.2}, {"step": "C2* + H* → CHC*", "times": "3", "rev-vdW-DF2": [-0.43, 0.86, 4.5, 6.0, 7.1], "r²SCAN+rVV10": [-0.31, 1.09, 2.0, 4.0, 5.4], "optB88-vdW": [-0.41, 0.9, 4.0, 5.7, 6.8], "RPBE": [-0.49, 0.81, 5.0, 6.4, 7.5], "bonds_at_the_saddle": "C–H 1.61 Å", "log10_prefactor": 13.6}, {"step": "CHC* + H* → C2H2*", "times": "3", "rev-vdW-DF2": [-1.01, 0.82, 4.9, 6.4, 7.4], "r²SCAN+rVV10": [-0.97, 0.94, 3.6, 5.3, 6.4], "optB88-vdW": [-1.03, 0.9, 4.0, 5.6, 6.7], "RPBE": [-1.07, 0.85, 4.6, 6.1, 7.1], "bonds_at_the_saddle": "C–H 1.60 Å", "log10_prefactor": 13.6}, {"step": "C2H2* → C2H2(g)", "times": "3", "rev-vdW-DF2": [2.65, 2.65, -10.1, -5.3, -2.0], "r²SCAN+rVV10": [3.03, 3.03, -14.1, -8.6, -4.8], "optB88-vdW": [2.56, 2.56, -9.1, -4.5, -1.3], "RPBE": [2.01, 2.01, -3.2, 0.3, 2.8], "log10_prefactor": 18.0}]}]}, "competing_reactions": {"fastest_steps_of_each_reactant_and_ligand": {"Co(acac)2*": [{"step": "Co(acac)2* → Co(acac)* + acac*", "values": "as above"}, {"step": "Co(acac)2* → Co(CH3C(O)CC(CH3)O)(acac)* + H*", "rev-vdW-DF2": [0.56, 1.27, 2.1, 4.2, 5.6], "r²SCAN+rVV10": [0.66, 1.43, 0.4, 2.8, 4.5], "optB88-vdW": [0.7, 1.3, 1.8, 3.9, 5.5], "RPBE": [0.32, 1.31, 1.7, 3.8, 5.4], "bonds_at_the_saddle": "C–H 1.83 Å", "log10_prefactor": 15.4}, {"step": "Co(acac)2* + H* → Co(acac)* + Hacac*", "note": "Its top isn't a converged saddle, but is held where a learned potential's was.", "rev-vdW-DF2": [-1.21, -9.1, -5.1, -2.4], "r²SCAN+rVV10": [-0.93, 2.24, -10.4, -6.3, -3.3], "optB88-vdW": [-0.95, 2.11, -9.0, -5.1, -2.3], "RPBE": [-1.01, 1.92, -6.9, -3.4, -0.9], "log10_prefactor": 13.5}, {"step": "Co(acac)2* → Co(acac)2(g)", "rev-vdW-DF2": [3.08, 3.08, -11.7, -6.0, -2.0], "r²SCAN+rVV10": [3.24, 3.24, -13.3, -7.3, -3.2], "optB88-vdW": [3.13, 3.13, -12.1, -6.4, -2.3], "RPBE": [0.18, 0.18, 13.0, 13.1, 13.1], "log10_prefactor": 21.1}], "H2*": [{"step": "H2* → 2 H*", "values": "as above"}, {"step": "H2* → H2(g)", "values": "as above"}], "acac*": [{"step": "acac* → CH3C(O)CC(CH3)O* + H*", "values": "as above"}, {"step": "acac* → CH3C(CH)O* + CH3CO*", "rev-vdW-DF2": [-0.03, 0.61, 7.5, 8.6, 9.4], "r²SCAN+rVV10": [-0.15, 0.64, 7.2, 8.3, 9.1], "optB88-vdW": [-0.02, 0.61, 7.6, 8.6, 9.4], "RPBE": [-0.21, 0.52, 8.5, 9.4, 10.1], "bonds_at_the_saddle": "C–C 2.16 Å", "log10_prefactor": 14.0}, {"step": "acac* → CH3CCHC(CH3)O* + O*", "rev-vdW-DF2": [-1.22, 0.56, 7.6, 8.5, 9.2], "r²SCAN+rVV10": [-1.37, 0.56, 7.5, 8.5, 9.2], "optB88-vdW": [-1.24, 0.59, 7.2, 8.2, 8.9], "RPBE": [-1.21, 0.67, 6.4, 7.5, 8.4], "bonds_at_the_saddle": "C–O 1.78 Å", "log10_prefactor": 13.4}]}, "the_precursor_alone": {"about": "One dose and purge of the precursor on the clean face at 400 °C, in rev-vdW-DF2's simulation.", "gases_given_off_less_taken_up_per_nm2": {"H2(g)": 4.1, "Co(acac)2(g)": -1.1, "C2H2(g)": 0.23, "CH3CCH(g)": 0.22}, "left_on_each_nm2": {"Si*": 7.1, "O*": 4.2, "Co*": 3.9, "CH2CCCCH*": 1.5, "CH2CCC*": 0.47, "C2*": 0.13}, "one_of_its_routes": "Co(acac)2(g) → Co* + 2 CH2CCCCH* + 4 H2(g) + 4 O*", "steps": [{"step": "Co(acac)2(g) → Co(acac)2*", "values": "as above"}, {"step": "Co(acac)2* → Co(acac)* + acac*", "values": "as above"}, {"step": "Co(acac)* → Co(CH3C(O)CC(CH3)O)* + H*", "values": "as above"}, {"step": "Co(CH3C(O)CC(CH3)O)* → Co* + CH3C(O)CC(CH3)O*", "values": "as above"}, {"step": "acac* → CH3C(O)CC(CH3)O* + H*", "values": "as above"}, {"step": "CH3C(O)CC(CH3)O* → CH3CCC(CH3)O* + O*", "times": "2", "values": "as above"}, {"step": "CH3CCC(CH3)O* → CH3CCCCH3* + O*", "times": "2", "values": "as above"}, {"step": "CH3CCCCH3* → CH3CCCCH2* + H*", "times": "2", "values": "as above"}, {"step": "CH3CCCCH2* → CH2CCCCH2* + H*", "times": "2", "values": "as above"}, {"step": "CH2CCCCH2* → CH2CCCCH* + H*", "times": "2", "values": "as above"}, {"step": "2 H* → H2*", "times": "4", "values": "as above"}, {"step": "H2* → H2(g)", "times": "4", "values": "as above"}]}, "by_thermodynamics": {"about": "Each reactant's most favourable overall reaction by itself or with the film, whatever its rate, among the calculated solids and this network's gases, by rev-vdW-DF2's free energy at 300 °C.", "Co(acac)2": {"reaction": "13 CoSi2(s) + Co(acac)2(g) → 14 CoSi(s) + 2 SiO2(s) + 10 SiC(s) + 7 H2(g)", "electronic energy, and free energy at 200, 300 and 400 °C with each gas at 1 bar, in eV": {"rev-vdW-DF2": [-13.3, -16.89, -17.33, -17.77], "r²SCAN+rVV10": [-13.36, -16.95, -17.39, -17.83], "optB88-vdW": [-13.88, -17.47, -17.92, -18.35], "RPBE": [-9.16, -12.75, -13.19, -13.63]}, "agreement": "The functionals agree on the sign at 300 °C, where they differ by up to 4.73 eV, or 29% of its mean size."}, "SiH4": {"reaction": "SiH4(g) → Si(s) + 2 H2(g)", "electronic energy, and free energy at 200, 300 and 400 °C with each gas at 1 bar, in eV": {"rev-vdW-DF2": [-0.24, -0.74, -0.84, -0.94], "r²SCAN+rVV10": [-0.18, -0.69, -0.78, -0.88], "optB88-vdW": [-0.2, -0.7, -0.8, -0.9], "RPBE": [0.0, -0.51, -0.6, -0.7]}, "agreement": "The functionals agree on the sign at 300 °C, where they differ by up to 0.24 eV, or 32% of its mean size."}, "H2": "none"}, "decomposition_in_the_gas": {"method": "Single points in Gaussian bases in our DFT code, on PBE0-D3(BJ) structures, for the single steps that a search with the learned potential OrbMol-v2 found likeliest. Saddles have transition-state theory's rates, and bonds that break without one a ceiling, from rejoining at every collision. The rates are for 10 Pa of the vapour in 100 Pa of N2, and are forward ones alone, so less is lost where the products rejoin. Surfaces, chains and routes of several steps aren't counted, and can be far faster. Against 5 measured rates of silanes' and aluminium alkyls' eliminations at high pressure, the rates were off by a mean factor of 18.1 in ωB97M-V, 19.8 in PBE0-D3(BJ) and 86.0 in r²SCAN-D4. As free-energy barriers, in ωB97M-V, 8 differences between them of over 0.2 eV (0.68 on average) were 29% off, and 100% had the right sign. So ωB97M-V missed our pass mark (tenfold, with differences under 50% off and 85% right in sign). No transition metal's rate was checked, nor the slowing at low pressure. These rates aren't in the simulation.", "Co(acac)2": {"fastest_at_400_°C": "Co(acac)2 → Co(acac)(CH3) + CH3C(O)CHCO", "log10 of a ceiling on the calculated channels' forward rate per second at 200, 300 and 400 °C": {"ωB97M-V": [-13.3, -8.4, -4.9], "PBE0-D3(BJ)": [-13.6, -8.6, -5.1], "r²SCAN-D4": [-11.6, -6.2, -3.0], "ωB97M(2)": [-12.9, -8.0, -4.6]}}, "SiH4": {"fastest_at_400_°C": "SiH4 → SiH2 + H2", "doubts": ["This molecule is one of the check's. At 837 °C and high pressure, ωB97M-V's rate for single molecules is 7.4 times too slow."], "log10 of the calculated channels' forward rate per second at 200, 300 and 400 °C": {"ωB97M-V": [-13.9, -9.4, -6.3], "PBE0-D3(BJ)": [-14.8, -10.2, -6.9], "r²SCAN-D4": [-15.2, -10.5, -7.2], "ωB97M(2)": [-14.9, -10.2, -7.0], "CCSD(T)": [-14.4, -9.8, -6.7]}}, "H2": {"fastest_at_400_°C": "H2 → 2 H", "log10 of a ceiling on the calculated channels' forward rate per second at 200, 300 and 400 °C": {"ωB97M-V": [-39.8, -31.6, -25.8], "PBE0-D3(BJ)": [-38.0, -30.1, -24.5], "r²SCAN-D4": [-39.4, -31.3, -25.6], "ωB97M(2)": [-39.8, -31.6, -25.8], "CCSD(T)": [-40.2, -31.9, -26.1]}}}}, "simulated_growth": {"about": "Simulated every 25 °C. Growth is the metal's atoms a nm² in the last cycle, and counts from 0.15. It's unlimited, as in chemical vapour deposition, if it's over 30 or if a dose of the precursor by itself still deposits over a quarter as much after 200 to 1,900 s of it, on the shared steps, which lack any traps or routes that this cycle's add. That deposit may then still be changing, by tenfold or more. What one reactant deposits otherwise is named at about that share, and etching is a net loss of the metal. Such rates assume an endless supply of gas. Self-limited growth needn't be saturated, since the cycle may clear the residues that stop a reactant by itself. A window is where growth is self-limited, the metal's share of the deposit is within 9 at.% of the film's, the precursor doesn't go on depositing with its residues, and no foreign solid is named. One is named only if it's favoured at the end of every dose (in unlimited growth, of the precursor's), among the elements and the incomplete set of compounds, nearly all binary, that were calculated. The face also has to hold over one atom a nm² of each of its foreign elements, even if only in whole ligands, so a solid may be favoured within a window too. Of several, the one that gains most for each of its atoms is named, though another may be more stable. All four functionals put every checked deposition from a halide, a carbonyl or RuO4 too far uphill, by about half of its enthalpy's mean size, so a lack of growth, or etching, may be false even where they agree.", "doubt": "The precursor's carbon has no sink in the model's main runs, so any that stays shuts the face, and limits the growth by assumption. A lack of deposition by the precursor alone, or a window's upper end, is therefore no sign that it's stable. In the other limit, if its carbon can also become graphite with no barrier, which may be too easy, the precursor alone still stops up to 650 °C in rev-vdW-DF2. Other residues, or fragments that don't reach bare C, can still shut the face, so that is no sign of stability either. Each functional takes free Co(acac)2 at its own lowest spin, with 1 unpaired electron in rev-vdW-DF2, but 3 in r²SCAN+rVV10. On the face they all began from rev-vdW-DF2's spin, so one that favours another may bind it too weakly, by up to several tenths of an eV. Near or below the simulated amounts of O*, DFT's layers rebuild the face or react, so their saturation is unsure, and a real face may go on reacting.", "rev-vdW-DF2": {"outcomes": {"50 to 125 °C": "no growth of CoSi2, with solid SiO2 favoured", "150 to 200 °C": "no growth of CoSi2, with solid SiC favoured", "225 °C": "no growth of CoSi2, with solid SiO2 favoured", "250 to 275 °C": "no growth of CoSi2, with solid SiC favoured", "300 to 550 °C": "no growth of CoSi2, with solid SiO2 favoured", "575 to 625 °C": "self-limited growth, with solid SiO2 favoured", "650 °C": "self-limited growth"}, "°C": [100, 150, 200, 250, 300, 350, 400], "Co in a cycle": [0, 0, 0, 0, 0, 0, 0], "Si in a cycle": [0, 0, 0, 0.0055, 0.0089, 0, 0.0062], "Co from the precursor alone, with no sink for its carbon": [0, 0, 0, 0, 0, 0, 0], "Co from the precursor alone, if its residues can form solids, and its carbon graphite, with no barrier": [0, 0, 0, 0, 0, 0.019, 0.0069], "still_changing_in_the_last_cycle": "100 and 275 to 300 °C", "C left in broken ligands by its first dose": [20, 19, 15, 9.4, 9.5, 9.6, 9.5], "at_400_°C_where_the_cycles_give_no_growth": {"left_on_each_nm2": {"Si*": 15, "O*": 9.9}, "most_limiting_step": "2 OH* → H2O* + O*, in the dose and purge of H2. Its barrier on the bare face is 0.34 eV. Made ten times faster both ways, it raises the growth a few cycles later from 0.0031 to 0.017, the most of 43 tried that pile up no residue. Over the last 20 of 200 more cycles the mean growth is 0.018 with that haste, and 0.0031 without."}}, "r²SCAN+rVV10": {"outcomes": {"50 to 625 °C": "no growth of CoSi2, with solid SiO2 favoured", "650 °C": "self-limited growth, with solid SiO2 favoured"}, "°C": [100, 150, 200, 250, 300, 350, 400], "Co in a cycle": [0, 0, 0, 0, 0, 0, 0], "Si in a cycle": [0, 0, 0, 0, 0, 0, 0.0054], "Co from the precursor alone, with no sink for its carbon": [0, 0, 0, 0, 0, 0, 0], "Co from the precursor alone, if its residues can form solids, and its carbon graphite, with no barrier": [0, 0, 0, 0, 0, 0, 0.015], "C left in broken ligands by its first dose": [12, 12, 10, 10, 10, 10, 9.7], "at_400_°C_where_the_cycles_give_no_growth": {"left_on_each_nm2": {"Si*": 15, "O*": 10}, "most_limiting_step": "2 OH* → H2O* + O*, in the dose and purge of H2. Its barrier on the bare face is 0.41 eV. Made ten times faster both ways, it raises the growth a few cycles later from 0.0027 to 0.013, the most of 38 tried that pile up no residue. Over the last 20 of 200 more cycles the mean growth is 0.013 with that haste, and 0.0027 without."}}, "optB88-vdW": {"outcomes": {"50 to 100 °C": "no growth of CoSi2, with solid SiC favoured", "125 to 175 °C": "no growth of CoSi2, with solid SiO2 favoured", "200 °C": "no growth of CoSi2, with solid SiC favoured", "225 to 250 °C": "no growth of CoSi2, with solid SiO2 favoured", "275 °C": "no growth of CoSi2, with solid SiC favoured", "300 to 575 °C": "no growth of CoSi2, with solid SiO2 favoured", "600 to 650 °C": "self-limited growth, with solid SiO2 favoured"}, "°C": [100, 150, 200, 250, 300, 350, 400], "Co in a cycle": [0, 0, 0, 0, 0, 0, 0], "Si in a cycle": [0, 0, 0, 0, 0.0062, 0, 0], "Co from the precursor alone, with no sink for its carbon": [0, 0, 0, 0, 0, 0, 0], "Co from the precursor alone, if its residues can form solids, and its carbon graphite, with no barrier": [0, 0, 0, 0, 0, 0, 0], "still_changing_in_the_last_cycle": "50 and 300 °C", "C left in broken ligands by its first dose": [22, 20, 12, 7.9, 8.8, 8.7, 8.4], "at_400_°C_where_the_cycles_give_no_growth": {"left_on_each_nm2": {"Si*": 15, "O*": 9.9}, "most_limiting_step": "2 OH* → H2O* + O*, in the dose and purge of H2. Its barrier on the bare face is 0.33 eV. Made ten times faster both ways, it raises the growth a few cycles later from 0.00036 to 0.0023, the most of 34 tried that pile up no residue. Over the last 20 of 200 more cycles the mean growth is 0.0025 with that haste, and 0.00036 without."}}, "RPBE": {"outcomes": {"50 to 650 °C": "no growth of CoSi2"}, "°C": [100, 150, 200, 250, 300, 350, 400], "Co in a cycle": [0, 0, 0, 0, 0, 0, 0], "Si in a cycle": [0.0064, 0, 0, 0, 0, 0, 0], "Co from the precursor alone, with no sink for its carbon": [0, 0, 0, 0, 0, 0, 0], "Co from the precursor alone, if its residues can form solids, and its carbon graphite, with no barrier": [0, 0, 0, 0, 0, 0, 0], "still_changing_in_the_last_cycle": "100 to 125 °C", "C left in broken ligands by its first dose": [0.0076, 0.0057, 0, 0, 0, 0, 0], "at_400_°C_where_the_cycles_give_no_growth": {"left_on_each_nm2": {"Si*": 15, "O*": 0.4}}}, "rev-vdW-DF2, if every adsorbate crowds every other": {"50 to 100 °C": "no growth of CoSi2, with solid C favoured", "125 to 475 °C": "no growth of CoSi2, with solid SiO2 favoured", "500 to 650 °C": "no growth of CoSi2"}}, "one_simulated_cycle": {"about": "Cycle 33 of rev-vdW-DF2's simulation at 575 °C, on each nm². Only the largest amounts are given.", "doses": [{"dose": "Co(acac)2", "gases_given_off_less_taken_up": {"H2(g)": 1.3, "Co(acac)2(g)": -0.21, "CO(g)": 0.16, "C2H2(g)": 0.053, "CH3CCH(g)": 0.042, "CH2CCCCH2(g)": 0.0098}, "left_after_its_purge": {"Si*": 15, "O*": 8.6, "C2*": 0.8, "Co*": 0.17}, "change_in_solids": {"CoSi2(s)": 0.033}}, {"dose": "SiH4", "gases_given_off_less_taken_up": {"H2(g)": 0.84, "CO(g)": 0.45, "SiH4(g)": -0.42}, "left_after_its_purge": {"Si*": 15, "O*": 8.1, "C2*": 0.59}, "change_in_solids": {"CoSi2(s)": 0.17}}, {"dose": "H2", "gases_given_off_less_taken_up": {"H2(g)": -0.83, "C2H2(g)": 0.57, "H2O(g)": 0.22, "C2H4(g)": 0.017, "CO(g)": 0.0059}, "left_after_its_purge": {"Si*": 15, "O*": 7.9}, "change_in_solids": {}}]}, "simulated_window_up_to_400_°C": {"rev-vdW-DF2": "none", "r²SCAN+rVV10": "none", "optB88-vdW": "none", "RPBE": "none", "agreement": "No functional has one.", "rev-vdW-DF2, if every adsorbate crowds every other": "none"}}